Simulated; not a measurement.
{"formula": "ZrIrBi", "space_group": "F-43m", "property": "relaxed structure and formation energy", "method": {"name": "r²SCAN", "program": "dft", "known_error": "On compounds other than oxides and halides in our tests, it missed measured formation enthalpies by 0.06 eV per atom and volumes by 1.6% on average. Its competing phases and elements may have used one too. Put on one zero, their energies agreed within 0.13 meV per atom in nine of ten, but about one magnetic run in fifty ended in another state."}, "notes": ["A learned potential took the relaxation's first steps, and DFT finished it. No distortion of lower symmetry was looked for, except any that an order of spins or orbitals brings, so the crystal may be unstable against one.", "The values with spin–orbit coupling rest on a further run, with no atom moved. All the others leave it out. In our tests on four compounds of Pb, formation energies lay 0.12 eV per atom below measured enthalpies on average without the coupling, and 0.03 below with it.", "The hull is built from a list of measured and predicted phases of these elements, in the same method. Most of those were relaxed by a learned potential and then loosely by DFT, which in a few left the potential's cell as it was.", "In our tests the cohesive energies of 22 transition metals missed by 0.4 eV per atom on average, and a compound carries its elements' errors in proportion.", "Without spin–orbit coupling, which lowers free atoms of Tl, Pb, Bi and Po, the cohesive energy is too high.", "The formation energy is relative to ω-Zr (lower in r²SCAN than its usual form), fcc Ir and rhombohedral Bi.", "Our list of phases has no other structure of this formula, so none was compared.", "Its two gaps alone don't show whether spin–orbit coupling has inverted the bands.", "Without spin–orbit coupling, the gap in r²SCAN of a compound of Pb, Bi or Po can be far wider than the real one, as it is in PbTe and Bi₂Te₃.", "With spin–orbit coupling a gap in r²SCAN is usually too narrow, unless the bands are inverted, so it needn't be nearer the real one than the gap without."], "caution": "Some of these results are doubtful; see the notes after them.", "values": {"formation_energy_eV_per_atom": -0.788, "energy_above_hull_meV_per_atom": 0, "cohesive_energy_eV_per_atom": 5.82, "band_gap_eV": 0.55, "gap_is_direct": true, "least_direct_gap_eV": 0.55, "density_g_per_cm3": 12.23, "volume_Å3_per_atom": 22.29, "magnetic_order": "none", "formation_energy_with_spin_orbit_eV_per_atom": -0.725, "band_gap_with_spin_orbit_eV": 0.42, "least_direct_gap_with_spin_orbit_eV": 0.42, "dimensions_of_bonding": 3, "is_polar": false, "nearest_neighbours_Å": {"Ir–Bi": 2.79, "Zr–Ir": 2.79}, "neighbours": {"Zr": "4 Ir at 2.79 Å and 6 Bi at 3.22 Å", "Ir": "4 Bi at 2.79 Å and 4 Zr at 2.79 Å", "Bi": "4 Ir at 2.79 Å and 6 Zr at 3.22 Å"}, "lowest_mixture_of_other_formulas": [{"formula": "ZrIr", "space_group": "Cmcm", "share_of_atoms": 0.667, "formation_energy_eV_per_atom": -0.972, "structure_is_from": "the Materials Project"}, {"formula": "Bi", "share_of_atoms": 0.333}], "energy_above_that_mixture_meV_per_atom": -140}, "structure": {"cell": {"a": 6.443}, "sites": [["Zr", "4a", 0, 0, 0], ["Ir", "4c", 0.25, 0.25, 0.25], ["Bi", "4b", 0.5, 0.5, 0.5]], "relaxed_in": "r²SCAN", "before_relaxation": {"source": "a calculated one, made by putting other elements into a structure from the Materials Project or the Crystallography Open Database and relaxing it with the learned potential PET-OMat", "space_group": "F-43m", "cell": {"a": 6.487}, "sites": [["Zr", "4a", 0, 0, 0], ["Ir", "4c", 0.25, 0.25, 0.25], ["Bi", "4b", 0.5, 0.5, 0.5]]}}, "notes_on_the_results": {"notes": ["With a gap as narrow as this crystal's, r²SCAN can put the wrong valley lowest, as it does in Ge.", "The relaxed crystal is itself among the listed phases, one built by analogy with a form of ZrCoBi.", "No moments survive from a start with parallel spins.", "The band gap is direct, at Γ."]}, "run_times": {"relaxation_and_ground_state": ["r²SCAN single point, 3 runs (3 atoms): from 3 s (5×5×5 k-mesh, spin-polarised) to 4 s (8×8×8 k-mesh) on 4 vCPUs (Intel Xeon), summing to 10 s.", "r²SCAN relaxation (3 atoms, 7×7×7 k-mesh, 3 steps): 3 s on 4 vCPUs (AMD EPYC 9R45).", "r²SCAN single point with band energies, 2 runs (3 atoms, 7×7×7 k-mesh): 5 s (bands at 72 k-points) and 6 s (bands at 2 k-points) on 4 vCPUs (Intel Xeon).", "r²SCAN+SOC single point with band energies (3 atoms, 6×6×6 k-mesh, bands at 7 k-points): 13 s on 4 vCPUs (Intel Xeon Platinum 8175M).", "r²SCAN+SOC single point with band energies (3 atoms, 6×6×6 k-mesh, with a search for the band edges over many further k-points): 10 s on 16 vCPUs (Intel Xeon).", "Together these used 5.1 vCPU-minutes."]}}